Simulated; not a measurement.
{"formula": "YCu2", "space_group": "Imma", "property": "relaxed structure and ground state", "method": {"name": "LDA", "program": "dft", "in_general": "The crystal is relaxed with density functional theory in a plane-wave PAW code, using LDA, the local density approximation, with spin. DFT starts from a learned potential's guess (PET-MAD or PET-OMat) where that lies near the starting structure, and from the starting structure too where the guess goes far. A few collinear magnetic orders are tried wherever a moment survives, and the relaxation keeps the starting symmetry unless such an order lowers it. All this is at 0 K, for perfectly ordered crystals, without zero-point energy, spin–orbit coupling, a Hubbard U or long-range dispersion forces.", "caveats": ["Its PAW files were made for PBE, and in tests two programs' LDA formation energies typically differed by 0.01 eV per atom, and by 0.02 in oxides."]}, "values": {"volume_Å3_per_atom": 16.49, "density_g_per_cm3": 7.25, "formation_energy_eV_per_atom": -0.26, "band_gap_eV": 0.0, "magnetic_order": "none"}, "structure": {"cell": {"a": 4.169, "b": 6.647, "c": 7.138}, "sites": [["Y", "4e", 0, 0.25, 0.0453], ["Cu", "8h", 0, 0.0541, 0.6644]], "relaxed_in": "LDA", "starting_structure": "a measured one from the Crystallography Open Database", "before_relaxation": {"space_group": "Imma", "cell": {"a": 4.308, "b": 6.891, "c": 7.303}, "sites": [["Y", "4e", 0, 0.25, 0.046], ["Cu", "8h", 0, 0.052, 0.662]]}}, "measured": ["Measured at an unlisted temperature: a = 4.308 Å, b = 6.891 Å and c = 7.303 Å (Kejriwal and Ryba, Acta Crystallographica 16, 853, 1963; COD 2310298). The relaxed volume is 8.8% smaller. In the measured cell, the relaxed fractional coordinates put every atom within 0.03 Å of its measured place."], "notes_on_the_results": {"notes": ["Relaxed YCu₂: space group Imma, 6 atoms in the primitive cell, 16.49 Å³ per atom, 7.25 g/cm³", "Neighbours: Y has 12 Cu at 2.88 to 3.03 Å and 4 Y (2 at 3.39 and 2 at 3.59 Å). Cu has 4 Cu (2 at 2.42, 1 at 2.45 and 1 at 2.60 Å) and 6 Y at 2.88 to 3.03 Å.", "Formation energy: −0.260 eV per atom, from hcp Y (space group P6_3/mmc) and fcc Cu (space group Fm-3m).", "Magnetism: no moments. No lower state came from starting with parallel or opposed spins.", "Band gap (LDA): none, so it is a metal. The density of states at the Fermi level, averaged over about 0.1 eV, is 0.57 per eV per atom."]}, "run_times": {"this_calculation": ["LDA single point, 11 runs: from 5 s (6 atoms, 360 k-points, light settings) to 77 s (12 atoms, 180 k-points, spin-polarised, light settings) on 4 vCPUs, summing to 5.8 min.", "LDA relaxation (6 atoms, 360 k-points, 7 steps): 46 s on 4 vCPUs (Intel Xeon).", "LDA relaxation (6 atoms, 1,008 k-points, 6 steps): 41 s on 16 vCPUs (Intel Xeon).", "LDA single point with band energies (6 atoms, 500 k-points, bands at 356 k-points): 17 s on 4 vCPUs (AMD EPYC).", "Together these used 38 vCPU-minutes."]}}